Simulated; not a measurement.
{"series": "Ions by the loss of H from GaHBrₙ, in the gas", "what_changes": "the number of Br ligands, n", "about": "These values are gathered from the members' own records, and the series may have further members that aren't given here. A pair of members is compared in the methods that have both. The methods disagree on it if two put it in opposite orders, each by more than any stated margin, and it's otherwise too close to tell if one is within that margin. Signs are counted likewise. A percentage is null where the mean size is within the margin. Agreement between methods doesn't show that they're right.", "quantities": [{"quantity": "the threshold at 0 K of dissociative attachment, with the electron on what is lost, in eV", "methods_and_checks": ["A threshold is the least energy that an electron has to bring for the parts at rest, with no barrier or resonance calculated, and a negative one means that the step gives out energy. Single points in PySCF, in a triple-zeta basis with diffuse functions (quadruple zeta for CCSD(T)), on ωB97X-D3(BJ) structures, with a shared spin–orbit shift and, unless the value is vertical, zero-point energy. A member may never have been made. Each ion has the lowest form that any start reached. Other isomers weren't searched for, and may lie lower. Thresholds of attachment aren't checked against measurements."], "members": [{"member": "e⁻ + GaH → Ga + H⁻", "ωB97M-V": 2.03, "PBE0-D3(BJ)": 2.1, "r²SCAN-D4": 2.06, "B2GP-PLYP-D3(BJ)": 2.21, "CCSD(T)": 2.08}, {"member": "e⁻ + GaHBr → GaBr + H⁻", "ωB97M-V": 0.19, "PBE0-D3(BJ)": 0.41, "r²SCAN-D4": 0.47, "B2GP-PLYP-D3(BJ)": 0.42, "CCSD(T)": 0.24}, {"member": "e⁻ + GaHBr2 → GaBr2 + H⁻", "ωB97M-V": 2.4, "PBE0-D3(BJ)": 2.44, "r²SCAN-D4": 2.38, "B2GP-PLYP-D3(BJ)": 2.58, "CCSD(T)": 2.5}], "agreement": {"margin": 0.05, "all methods": {"on_each_member's_sign": {"agree": 3, "disagree": 0}, "on_each_pair's_order": {"agree": 3, "disagree": 0}}, "PBE0-D3(BJ) against ωB97M-V": {"on_each_member's_sign": {"agree": 3, "disagree": 0}, "on_each_pair's_order": {"agree": 3, "disagree": 0}, "mean_difference": 0.11, "mean_absolute_difference_as_percent_of_the_mean_size": 7.1, "mean_absolute_difference_in_changes_between_members_as_percent_of_their_mean_size": 8.1}, "r²SCAN-D4 against ωB97M-V": {"on_each_member's_sign": {"agree": 3, "disagree": 0}, "on_each_pair's_order": {"agree": 3, "disagree": 0}, "mean_difference": 0.0967, "mean_absolute_difference_as_percent_of_the_mean_size": 7.1, "mean_absolute_difference_in_changes_between_members_as_percent_of_their_mean_size": 13.6}, "B2GP-PLYP-D3(BJ) against ωB97M-V": {"on_each_member's_sign": {"agree": 3, "disagree": 0}, "on_each_pair's_order": {"agree": 3, "disagree": 0}, "mean_difference": 0.197, "mean_absolute_difference_as_percent_of_the_mean_size": 12.8, "mean_absolute_difference_in_changes_between_members_as_percent_of_their_mean_size": 2.3}, "CCSD(T) against ωB97M-V": {"on_each_member's_sign": {"agree": 3, "disagree": 0}, "on_each_pair's_order": {"agree": 3, "disagree": 0}, "mean_difference": 0.0667, "mean_absolute_difference_as_percent_of_the_mean_size": 4.3, "mean_absolute_difference_in_changes_between_members_as_percent_of_their_mean_size": 2.3}}}, {"quantity": "the threshold at 0 K of dissociative ionisation, in eV", "methods_and_checks": ["A threshold is the least energy that an electron has to bring for the parts at rest, with no barrier or resonance calculated, and a negative one means that the step gives out energy. Single points in PySCF, in a triple-zeta basis with diffuse functions (quadruple zeta for CCSD(T)), on ωB97X-D3(BJ) structures, with a shared spin–orbit shift and, unless the value is vertical, zero-point energy. A member may never have been made. Each ion has the lowest form that any start reached. Other isomers weren't searched for, and may lie lower. The check that follows covers only the members that are marked as within it. On 16 measured thresholds of dissociative ionisation (of halomethanes, three hydrides and three carbonyls), ωB97M-V is off by a mean of 0.25 eV (2.1%), which passes the limit of 3% that was set beforehand, as do its trends."], "members": [{"member": "e⁻ + GaH → Ga⁺ + H + 2 e⁻", "ωB97M-V": 8.71, "PBE0-D3(BJ)": 8.72, "r²SCAN-D4": 8.9, "B2GP-PLYP-D3(BJ)": 8.66, "CCSD(T)": 8.78}, {"member": "e⁻ + GaHBr → GaBr⁺ + H + 2 e⁻", "ωB97M-V": 10.55, "PBE0-D3(BJ)": 10.51, "r²SCAN-D4": 10.69, "B2GP-PLYP-D3(BJ)": 10.46, "CCSD(T)": 10.59}, {"member": "e⁻ + GaHBr2 → GaBr2⁺ + H + 2 e⁻", "ωB97M-V": 10.99, "PBE0-D3(BJ)": 10.88, "r²SCAN-D4": 11.01, "B2GP-PLYP-D3(BJ)": 10.87, "CCSD(T)": 11.02}], "agreement": {"margin": 0.05, "all methods": {"on_each_member's_sign": {"agree": 3, "disagree": 0}, "on_each_pair's_order": {"agree": 3, "disagree": 0}}, "PBE0-D3(BJ) against ωB97M-V": {"on_each_member's_sign": {"agree": 3, "disagree": 0}, "on_each_pair's_order": {"agree": 3, "disagree": 0}, "mean_difference": -0.0467, "mean_absolute_difference_as_percent_of_the_mean_size": 0.5, "mean_absolute_difference_in_changes_between_members_as_percent_of_their_mean_size": 5.3}, "r²SCAN-D4 against ωB97M-V": {"on_each_member's_sign": {"agree": 3, "disagree": 0}, "on_each_pair's_order": {"agree": 3, "disagree": 0}, "mean_difference": 0.117, "mean_absolute_difference_as_percent_of_the_mean_size": 1.2, "mean_absolute_difference_in_changes_between_members_as_percent_of_their_mean_size": 7.5}, "B2GP-PLYP-D3(BJ) against ωB97M-V": {"on_each_member's_sign": {"agree": 3, "disagree": 0}, "on_each_pair's_order": {"agree": 3, "disagree": 0}, "mean_difference": -0.0867, "mean_absolute_difference_as_percent_of_the_mean_size": 0.9, "mean_absolute_difference_in_changes_between_members_as_percent_of_their_mean_size": 3.1}, "CCSD(T) against ωB97M-V": {"on_each_member's_sign": {"agree": 3, "disagree": 0}, "on_each_pair's_order": {"agree": 3, "disagree": 0}, "mean_difference": 0.0467, "mean_absolute_difference_as_percent_of_the_mean_size": 0.5, "mean_absolute_difference_in_changes_between_members_as_percent_of_their_mean_size": 1.8}}}, {"quantity": "the threshold at 0 K of dissociative attachment, with the electron on what remains, in eV", "methods_and_checks": ["A threshold is the least energy that an electron has to bring for the parts at rest, with no barrier or resonance calculated, and a negative one means that the step gives out energy. Single points in PySCF, in a triple-zeta basis with diffuse functions (quadruple zeta for CCSD(T)), on ωB97X-D3(BJ) structures, with a shared spin–orbit shift and, unless the value is vertical, zero-point energy. A member may never have been made. Each ion has the lowest form that any start reached. Other isomers weren't searched for, and may lie lower. Thresholds of attachment aren't checked against measurements."], "members": [{"member": "e⁻ + GaH → Ga⁻ + H", "note": "One determinant may give only part of the spin–orbit lowering of the free Ga⁻, so thresholds that produce it may be too high.", "ωB97M-V": 2.62, "PBE0-D3(BJ)": 2.35, "r²SCAN-D4": 2.32, "B2GP-PLYP-D3(BJ)": 2.54, "CCSD(T)": 2.55}, {"member": "e⁻ + GaHBr → GaBr⁻ + H", "ωB97M-V": 0.67, "PBE0-D3(BJ)": 0.61, "r²SCAN-D4": 0.71, "B2GP-PLYP-D3(BJ)": 0.65, "CCSD(T)": 0.65}, {"member": "e⁻ + GaHBr2 → GaBr2⁻ + H", "ωB97M-V": 0.0, "PBE0-D3(BJ)": -0.01, "r²SCAN-D4": 0.07, "B2GP-PLYP-D3(BJ)": 0.01, "CCSD(T)": 0.06}], "agreement": {"margin": 0.05, "all methods": {"on_each_member's_sign": {"agree": 2, "disagree": 0, "too_close_to_tell": 1}, "on_each_pair's_order": {"agree": 3, "disagree": 0}}, "PBE0-D3(BJ) against ωB97M-V": {"on_each_member's_sign": {"agree": 2, "disagree": 0, "too_close_to_tell": 1}, "on_each_pair's_order": {"agree": 3, "disagree": 0}, "mean_difference": -0.113, "mean_absolute_difference_as_percent_of_the_mean_size": 10.3, "mean_absolute_difference_in_changes_between_members_as_percent_of_their_mean_size": 9.9}, "r²SCAN-D4 against ωB97M-V": {"on_each_member's_sign": {"agree": 2, "disagree": 0, "too_close_to_tell": 1}, "on_each_pair's_order": {"agree": 3, "disagree": 0}, "mean_difference": -0.0633, "mean_absolute_difference_as_percent_of_the_mean_size": 12.5, "mean_absolute_difference_in_changes_between_members_as_percent_of_their_mean_size": 14.1}, "B2GP-PLYP-D3(BJ) against ωB97M-V": {"on_each_member's_sign": {"agree": 2, "disagree": 0, "too_close_to_tell": 1}, "on_each_pair's_order": {"agree": 3, "disagree": 0}, "mean_difference": -0.03, "mean_absolute_difference_as_percent_of_the_mean_size": 3.3, "mean_absolute_difference_in_changes_between_members_as_percent_of_their_mean_size": 3.4}, "CCSD(T) against ωB97M-V": {"on_each_member's_sign": {"agree": 2, "disagree": 0, "too_close_to_tell": 1}, "on_each_pair's_order": {"agree": 3, "disagree": 0}, "mean_difference": -0.01, "mean_absolute_difference_as_percent_of_the_mean_size": 4.6, "mean_absolute_difference_in_changes_between_members_as_percent_of_their_mean_size": 5.0}}}]}